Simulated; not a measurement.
{"formula": "NaSnS2", "space_group": "R-3m", "property": "phonon-limited electrical resistivity", "method": {"name": "An attempt at harmonic phonons and their coupling to the electrons by linear response in r²SCAN, without spin–orbit coupling", "program": "dft", "known_error": "In our tests, several metals that have been made had an imaginary phonon in PBEsol, and of the 48 that didn't, three had one in r²SCAN."}, "values": {"resistivity_300K_microohm_cm": null}, "structure": {"cell": {"a": 3.872, "c": 20.317}, "sites": [["Na", "3a", 0, 0, 0], ["Sn", "3b", 0, 0, 0.5], ["S", "6c", 0, 0, 0.2435]], "relaxed_in": "r²SCAN", "starting_structure": "a calculated one from the Materials Project"}, "ground_state": {"method": "r²SCAN", "program": "dft", "energy_above_hull_meV_per_atom": 90, "magnetic_order": "none"}, "notes_on_the_results": {"notes": ["No value is given. In r²SCAN it has an imaginary harmonic phonon, of 19.6i meV at q = (0.25, 0.25, 0) in the reciprocal axes of the cell that is given. The crystal may distort, or be held by its atoms' own motion, or the functional may be wrong. In that phonon, S has 99% of the atoms' mean square displacement. That displacement is 95% in the plane of a and b. Of the mean square motion between S and its nearest neighbours (Sn and Na), 31% is along the bonds and the rest across them."]}, "run_times": {"this_property": ["r²SCAN single point (4 atoms, 108 k-points): 4 s on 4 vCPUs (Intel Xeon Platinum 8488C).", "r²SCAN relaxation, 2 runs (4 atoms, 4 steps): 12 s (500 k-points) and 25 s (2,916 k-points) on 4 vCPUs (Intel Xeon).", "r²SCAN DFPT electron–phonon coupling with its ground state, Boltzmann resistivity and Eliashberg equations, stopped early after an imaginary phonon (4 atoms, 432 k-points, 16-point q-mesh): 64 s on 16 vCPUs (Intel Xeon).", "Together these used 20 vCPU-minutes."]}}